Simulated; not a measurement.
{"formula": "K2SnBr6", "space_group": "P2_1/c", "property": "Mössbauer parameters", "of": {"nucleus": "119Sn"}, "method": {"name": "r²SCAN+rVV10", "program": "dft", "known_error": "In our tests its isomer shifts missed 27 measured ones by 0.12 mm/s on average, and its splittings were typically a quarter off, and too large for tin(II)."}, "notes": ["The parameters are for atoms at rest. Velocities are for the γ ray of 23.87 keV. The splitting has the sign of eQVzz, for the excited level's tabulated quadrupole moment Q of −132 mb (Stone, IAEA, INDC(NDS)-0833, 2021).", "The isomer shift is against CaSnO₃ or SnO₂, from the density at the nucleus by a straight line that is fitted to the measured shifts of 27 sites. How well it ranks similar crystals hasn't been tested.", "Spin–orbit coupling is left out, which can move the gradients at and beside Sn. In our tests it moved some heavy elements' by next to nothing, and Bi's in Bi₂Se₃ by over half.", "The remaining notes are on the crystal's structure and ground state.", "The gap of a halide in r²SCAN+rVV10 is typically 25 to 35% too narrow, by our tests."], "structure": {"cell": {"a": 7.323, "b": 7.514, "c": 12.715, "beta": 124.64}, "sites": [["K", "4e", 0.2707, 0.0627, 0.7513], ["Sn", "2a", 0, 0, 0], ["Br", "4e", 0.1777, 0.0023, 0.2458], ["Br", "4e", 0.2286, 0.7123, 0.0296], ["Br", "4e", 0.3253, 0.2001, 0.0362]], "relaxed_in": "r²SCAN+rVV10", "starting_structure": "a calculated one from the Materials Project"}, "values": {"sites": {"Sn": {"isomer_shift_mm_per_s": 1.05, "quadrupole_splitting_mm_per_s": 0.07, "Vzz_1e21_V_per_m2": -0.88, "asymmetry": 0.32, "Vzz_axis": "towards a neighbouring Br"}}}, "ground_state": {"method": "r²SCAN+rVV10", "program": "dft", "energy_above_hull_meV_per_atom": 0, "magnetic_order": "none"}, "notes_on_the_results": {"notes": ["By Löwdin's projections, Sn's valence shell holds 1.17 s and 1.92 p electrons, of which the p orbital along the axis of Vzz holds 0.64 electrons, and the two across it 0.64 each on average. These counts move charge from anions to cations, so they compare only between sites with like neighbours, and to about 0.03 electron. In our tests an imbalance of under 0.2 electron followed the gradient poorly. In a few test crystals an s electron was worth about +3.6 mm/s of shift, and a p electron −0.4."]}, "run_times": {"this_property": ["r²SCAN+rVV10 single point with electric field gradients (18 atoms, 72 k-points): 13 s on 16 vCPUs (AMD EPYC).", "r²SCAN+rVV10 single point (18 atoms, 72 k-points): 14 s on 16 vCPUs (AMD EPYC).", "Together these used 7.2 vCPU-minutes."]}}